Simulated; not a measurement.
{"pair": "Kr–Kr", "atomic_numbers": [36, 36], "series": ["Short-range repulsion between Kr and another atom", "Short-range repulsion between two atoms of one element"], "about": "The energy of two neutral atoms as they're pushed together, over that of the separate atoms in the same method. It sets how an ion scatters and slows in plasma etching, sputtering and implantation. Each value is that of the lowest electronic state found with the nuclei at rest. A real collision can be too fast to stay in that state, and can eject electrons, and in a solid the neighbours change the last few eV.", "method": "All-electron calculations in PySCF, spin-unrestricted, with scalar relativity (spin-free X2C), Gaussian nuclei, density fitting and no spin–orbit coupling. The basis is Dyall's uncontracted all-electron triple-zeta one, to which we added even-tempered diffuse functions, and d and f functions in its gaps. It has no counterpoise correction. Of the functionals, r²SCAN is the main one, and only ωB97M-V has a term for dispersion.", "search": "At each distance r²SCAN searched the spins and the numbers of filled σ, π, δ and φ orbitals, in the like double-zeta basis, with real orbitals and the symmetry C2v. It moved one electron at a time, tried the neighbouring distances' configurations and orbitals, and tried opposite spins on the two atoms. The other methods ranked up to twelve of its configurations within 2 eV of its lowest, in that basis. Its own lowest few and each of theirs were then run in the triple-zeta basis, where each method gives its lowest. They all start from r²SCAN's orbitals, so they can miss a state that it puts higher or lacks, as where Hartree–Fock would part the two spins further, or slide into another of the same symmetry. No solution's stability was tested, so one may be a saddle point, and too high. For each free atom, up to eight within 2 eV were run in every method. A d-block atom was also run from every high-spin filling of its s and d orbitals, and of their hybrids. Under about 100 eV, Hartree–Fock then made a like search of its own for the pair, and gives the lower of its two results. MP2 and CCSD(T) weren't run on that search's states.", "correlated_methods": "CCSD(T) is unrestricted MP2 in the triple-zeta basis, plus the difference between CCSD(T) and MP2 in the double-zeta one, without its highest empty orbitals. For the pair it's the lowest over the configurations that are lowest in r²SCAN, ωB97M-V or MP2. A run with an amplitude over 0.6 has broken down, and isn't counted, for the pair or for an atom. CCSD(T) also needs the same Hartree–Fock determinant in both bases. So under 100 eV it isn't given where a jump in the difference between their MP2 correlation energies suggests otherwise, as at about 0.2% of points. MP2 and CCSD(T) correlate the outer 36 of the 72 electrons, and are given only at distances where a gap still lies between those and the rest. In MP2 tests of four heavy pairs that freeze shallow shells, that raised the repulsion by up to 4% at 20 to 110 eV, and by up to 16% at a few eV.", "formulas": "ZBL, Kr–C and Molière aren't calculations of this pair. They're the general screened Coulomb formulas that simulators of sputtering and implantation use, with the last two on Firsov's screening length, as in SDTrimSP's manual (Mutzke et al., report IPP 2019-02).", "numerical_checks": "A sample of 89 pairs was searched again, about twice as widely. Atoms with open d shells are the hardest to search, and there is one such atom in 39 of those pairs, and two in 14. Of the sample's 1845 distances, the second search was over 0.05 eV lower at 5 (at worst by 0.08 eV, for Mg–La at 2.2 Å, or 4% of its energy of 2.11 eV), and the first at 4 (at worst by 0.12 eV, for Br–Zr at 2 Å, or 7.1% of its energy of -1.67 eV). At 24 test geometries of 12 pairs, a much finer grid, exact integrals on the same density, and dropping fewer nearly dependent functions each moved r²SCAN's repulsion by at most 0.004 eV, and at most 0.7%.", "lab_check": "Pairs of noble gases missed our check against 26 curves of 14 pairs, which were fitted to the scattering of fast beams between 1954 and 1974, and mostly come from one review (Leonas, Sov. Phys. Usp. 15, 266 (1973)). At the middles of those curves, from 0.4 to 78 eV, r²SCAN's closest approach is off by a mean 5.4% (the mark was 5%, the signed mean is +3.7% and the worst 13%), CCSD(T)'s by 5.4% and the ZBL formula's by 9.7%. In its changes between pairs, of a mean 0.61 Å, r²SCAN is off by 21% (the mark was a third), with the right sign in 219 of the 222 over 0.1 Å.", "free_atoms_in_r²SCAN": {"Kr": {"spin": 0, "highest_filled_level_eV": -9.65}}, "energies_eV": [{"distance_Å": 0.3, "r²SCAN": 8300.1, "LDA": 8279.3, "PBE0": 8294.6, "ωB97M-V": 8300.2, "Hartree–Fock": 8308.0, "ZBL": 8373.3, "Kr–C": 8183.0, "Molière": 8564.1}, {"distance_Å": 0.35, "r²SCAN": 5620.2, "LDA": 5601.9, "PBE0": 5617.7, "ωB97M-V": 5622.1, "Hartree–Fock": 5637.0, "ZBL": 5639.9, "Kr–C": 5525.1, "Molière": 6031.9}, {"distance_Å": 0.4, "r²SCAN": 3899.1, "LDA": 3884.3, "PBE0": 3896.1, "ωB97M-V": 3900.5, "Hartree–Fock": 3908.5, "ZBL": 3929.9, "Kr–C": 3849.5, "Molière": 4384.3}, {"distance_Å": 0.45, "r²SCAN": 2796.2, "LDA": 2783.8, "PBE0": 2793.6, "ωB97M-V": 2797.5, "Hartree–Fock": 2804.5, "ZBL": 2814.0, "Kr–C": 2750.7, "Molière": 3259.6}, {"distance_Å": 0.5, "r²SCAN": 2081.1, "LDA": 2070.7, "PBE0": 2079.2, "ωB97M-V": 2082.5, "Hartree–Fock": 2089.2, "ZBL": 2060.2, "Kr–C": 2007.1, "Molière": 2464.1}, {"distance_Å": 0.6, "r²SCAN": 1147.7, "LDA": 1140.4, "PBE0": 1146.7, "ωB97M-V": 1149.0, "Hartree–Fock": 1153.1, "MP2": 1148.1, "CCSD(T)": 1149.1, "ZBL": 1163.3, "Kr–C": 1124.1, "Molière": 1458.5}, {"distance_Å": 0.7, "r²SCAN": 659.9, "LDA": 654.6, "PBE0": 659.4, "ωB97M-V": 661.2, "Hartree–Fock": 664.3, "MP2": 659.9, "CCSD(T)": 660.8, "ZBL": 692.2, "Kr–C": 663.4, "Molière": 891.6}, {"distance_Å": 0.8, "r²SCAN": 410.8, "LDA": 406.5, "PBE0": 410.6, "ωB97M-V": 412.1, "Hartree–Fock": 415.1, "MP2": 410.9, "CCSD(T)": 411.9, "ZBL": 428.2, "Kr–C": 407.0, "Molière": 557.2}, {"distance_Å": 0.9, "r²SCAN": 271.3, "LDA": 267.5, "PBE0": 271.1, "ωB97M-V": 272.4, "Hartree–Fock": 275.6, "MP2": 271.6, "CCSD(T)": 272.6, "ZBL": 273.0, "Kr–C": 257.1, "Molière": 354.0}, {"distance_Å": 1.0, "r²SCAN": 185.4, "LDA": 181.9, "PBE0": 185.1, "ωB97M-V": 186.4, "Hartree–Fock": 189.5, "MP2": 185.7, "CCSD(T)": 186.7, "ZBL": 178.4, "Kr–C": 166.1, "Molière": 227.7}, {"distance_Å": 1.1, "r²SCAN": 128.5, "LDA": 125.6, "PBE0": 128.4, "ωB97M-V": 129.6, "Hartree–Fock": 132.2, "MP2": 128.8, "CCSD(T)": 129.7, "ZBL": 119.2, "Kr–C": 109.0, "Molière": 148.0}, {"distance_Å": 1.2, "r²SCAN": 90.43, "LDA": 87.6, "PBE0": 90.28, "ωB97M-V": 90.96, "Hartree–Fock": 93.63, "MP2": 90.08, "CCSD(T)": 90.79, "ZBL": 81.11, "Kr–C": 72.53, "Molière": 96.98}, {"distance_Å": 1.3, "r²SCAN": 64.82, "LDA": 62.07, "PBE0": 64.36, "ωB97M-V": 64.94, "Hartree–Fock": 67.42, "MP2": 64.28, "CCSD(T)": 64.9, "ZBL": 56.16, "Kr–C": 48.74, "Molière": 64.0}, {"distance_Å": 1.4, "r²SCAN": 47.75, "LDA": 45.33, "PBE0": 47.31, "ωB97M-V": 47.8, "Hartree–Fock": 49.99, "MP2": 47.33, "CCSD(T)": 47.85, "ZBL": 39.5, "Kr–C": 33.01, "Molière": 42.48}, {"distance_Å": 1.5, "r²SCAN": 35.72, "LDA": 33.89, "PBE0": 35.53, "ωB97M-V": 36.34, "Hartree–Fock": 37.83, "MP2": 35.89, "CCSD(T)": 36.34, "ZBL": 28.19, "Kr–C": 22.51, "Molière": 28.35}, {"distance_Å": 1.6, "r²SCAN": 27.2, "LDA": 25.55, "PBE0": 27.03, "ωB97M-V": 27.65, "Hartree–Fock": 29.17, "MP2": 27.37, "CCSD(T)": 27.82, "ZBL": 20.38, "Kr–C": 15.43, "Molière": 19.0}, {"distance_Å": 1.8, "r²SCAN": 15.31, "LDA": 14.03, "PBE0": 15.13, "ωB97M-V": 15.52, "Hartree–Fock": 17.04, "MP2": 15.4, "CCSD(T)": 15.73, "ZBL": 11.04, "Kr–C": 7.348, "Molière": 8.63}, {"distance_Å": 2.0, "r²SCAN": 8.53, "LDA": 7.58, "PBE0": 8.382, "ωB97M-V": 8.606, "Hartree–Fock": 9.681, "MP2": 8.538, "CCSD(T)": 8.766, "ZBL": 6.216, "Kr–C": 3.547, "Molière": 3.969}, {"distance_Å": 2.2, "r²SCAN": 4.66, "LDA": 3.973, "PBE0": 4.559, "ωB97M-V": 4.676, "Hartree–Fock": 5.416, "MP2": 4.625, "CCSD(T)": 4.782, "ZBL": 3.612, "Kr–C": 1.73, "Molière": 1.844}, {"distance_Å": 2.4, "r²SCAN": 2.488, "LDA": 2.0, "PBE0": 2.429, "ωB97M-V": 2.478, "Hartree–Fock": 2.985, "MP2": 2.441, "CCSD(T)": 2.547, "ZBL": 2.151, "Kr–C": 0.851, "Molière": 0.864}, {"distance_Å": 2.6, "r²SCAN": 1.295, "LDA": 0.951, "PBE0": 1.267, "ωB97M-V": 1.274, "Hartree–Fock": 1.625, "MP2": 1.251, "CCSD(T)": 1.322, "ZBL": 1.305, "Kr–C": 0.422, "Molière": 0.408}, {"distance_Å": 2.8, "r²SCAN": 0.653, "LDA": 0.414, "PBE0": 0.645, "ωB97M-V": 0.629, "Hartree–Fock": 0.874, "MP2": 0.618, "CCSD(T)": 0.665, "ZBL": 0.803, "Kr–C": 0.21, "Molière": 0.193}, {"distance_Å": 3.0, "r²SCAN": 0.315, "LDA": 0.15, "PBE0": 0.319, "ωB97M-V": 0.293, "Hartree–Fock": 0.466, "MP2": 0.29, "CCSD(T)": 0.321, "ZBL": 0.5, "Kr–C": 0.105, "Molière": 0.092}, {"distance_Å": 3.25, "r²SCAN": 0.115, "LDA": 0.013, "PBE0": 0.125, "ωB97M-V": 0.097, "Hartree–Fock": 0.209, "MP2": 0.098, "CCSD(T)": 0.117, "ZBL": 0.279, "Kr–C": 0.045, "Molière": 0.037}, {"distance_Å": 3.5, "r²SCAN": 0.033, "LDA": -0.029, "PBE0": 0.044, "ωB97M-V": 0.021, "Hartree–Fock": 0.093, "MP2": 0.021, "CCSD(T)": 0.032, "ZBL": 0.158, "Kr–C": 0.019, "Molière": 0.015}, {"distance_Å": 3.75, "r²SCAN": 0.003, "LDA": -0.035, "PBE0": 0.011, "ωB97M-V": -0.006, "Hartree–Fock": 0.041, "MP2": -0.007, "CCSD(T)": -0.001, "ZBL": 0.09, "Kr–C": 0.008, "Molière": 0.006}], "closest_approach": {"about": "The turning point of a head-on collision with that energy in the centre-of-mass frame, by interpolating each method's energies.", "values": [{"energy_eV": 1, "distance_Å": {"r²SCAN": 2.677, "LDA": 2.587, "PBE0": 2.671, "ωB97M-V": 2.67, "Hartree–Fock": 2.757, "MP2": 2.665, "CCSD(T)": 2.682, "ZBL": 2.709, "Kr–C": 2.354, "Molière": 2.361}, "formulas'_errors_in_%_of_r²SCAN's_distance": {"ZBL": 1.2, "Kr–C": -12.0, "Molière": -11.8}, "of_the_methods_but_Hartree–Fock": {"spread_in_%_of_r²SCAN's_distance": 3.6, "against_ZBL": "all stop the atoms closer together"}}, {"energy_eV": 3, "distance_Å": {"r²SCAN": 2.341, "LDA": 2.283, "PBE0": 2.334, "ωB97M-V": 2.341, "Hartree–Fock": 2.398, "MP2": 2.336, "CCSD(T)": 2.349, "ZBL": 2.271, "Kr–C": 2.046, "Molière": 2.073}, "formulas'_errors_in_%_of_r²SCAN's_distance": {"ZBL": -3.0, "Kr–C": -12.6, "Molière": -11.5}, "of_the_methods_but_Hartree–Fock": {"spread_in_%_of_r²SCAN's_distance": 2.8, "against_ZBL": "all stop the atoms farther apart"}}, {"energy_eV": 10, "distance_Å": {"r²SCAN": 1.946, "LDA": 1.911, "PBE0": 1.941, "ωB97M-V": 1.95, "Hartree–Fock": 1.989, "MP2": 1.947, "CCSD(T)": 1.955, "ZBL": 1.833, "Kr–C": 1.716, "Molière": 1.762}, "formulas'_errors_in_%_of_r²SCAN's_distance": {"ZBL": -5.8, "Kr–C": -11.8, "Molière": -9.4}, "of_the_methods_but_Hartree–Fock": {"spread_in_%_of_r²SCAN's_distance": 2.3, "against_ZBL": "all stop the atoms farther apart"}}, {"energy_eV": 30, "distance_Å": {"r²SCAN": 1.564, "LDA": 1.543, "PBE0": 1.562, "ωB97M-V": 1.571, "Hartree–Fock": 1.589, "MP2": 1.567, "CCSD(T)": 1.572, "ZBL": 1.481, "Kr–C": 1.425, "Molière": 1.486}, "formulas'_errors_in_%_of_r²SCAN's_distance": {"ZBL": -5.3, "Kr–C": -8.9, "Molière": -5.0}, "of_the_methods_but_Hartree–Fock": {"spread_in_%_of_r²SCAN's_distance": 1.8, "against_ZBL": "all stop the atoms farther apart"}}, {"energy_eV": 100, "distance_Å": {"r²SCAN": 1.171, "LDA": 1.163, "PBE0": 1.171, "ωB97M-V": 1.173, "Hartree–Fock": 1.181, "MP2": 1.17, "CCSD(T)": 1.172, "ZBL": 1.145, "Kr–C": 1.121, "Molière": 1.193}, "formulas'_errors_in_%_of_r²SCAN's_distance": {"ZBL": -2.2, "Kr–C": -4.3, "Molière": 1.9}, "of_the_methods_but_Hartree–Fock": {"spread_in_%_of_r²SCAN's_distance": 0.9, "against_ZBL": "all stop the atoms farther apart"}}, {"energy_eV": 300, "distance_Å": {"r²SCAN": 0.875, "LDA": 0.872, "PBE0": 0.875, "ωB97M-V": 0.876, "Hartree–Fock": 0.878, "MP2": 0.875, "CCSD(T)": 0.876, "ZBL": 0.879, "Kr–C": 0.866, "Molière": 0.937}, "formulas'_errors_in_%_of_r²SCAN's_distance": {"ZBL": 0.4, "Kr–C": -1.0, "Molière": 7.1}, "of_the_methods_but_Hartree–Fock": {"spread_in_%_of_r²SCAN's_distance": 0.5, "against_ZBL": "all stop the atoms closer together"}}, {"energy_eV": 1000, "distance_Å": {"r²SCAN": 0.624, "LDA": 0.623, "PBE0": 0.624, "ωB97M-V": 0.624, "Hartree–Fock": 0.625, "MP2": 0.623, "CCSD(T)": 0.624, "ZBL": 0.628, "Kr–C": 0.621, "Molière": 0.676}, "formulas'_errors_in_%_of_r²SCAN's_distance": {"ZBL": 0.7, "Kr–C": -0.4, "Molière": 8.4}, "of_the_methods_but_Hartree–Fock": {"spread_in_%_of_r²SCAN's_distance": 0.2, "against_ZBL": "all stop the atoms closer together"}}, {"energy_eV": 3000, "distance_Å": {"r²SCAN": 0.4389, "LDA": 0.4383, "PBE0": 0.4388, "ωB97M-V": 0.439, "Hartree–Fock": 0.4394, "ZBL": 0.4401, "Kr–C": 0.4368, "Molière": 0.4646}, "formulas'_errors_in_%_of_r²SCAN's_distance": {"ZBL": 0.3, "Kr–C": -0.5, "Molière": 5.8}, "of_the_methods_but_Hartree–Fock": {"spread_in_%_of_r²SCAN's_distance": 0.2, "against_ZBL": "all stop the atoms closer together"}}]}, "momentum_transfer_cross_section": {"about": "The classical scattering integral of 1 − cos θ over the impact area, at that energy in the centre-of-mass frame, by our own quadrature. A calculated curve counts only where it's positive, so the pair's attraction is left out. The nuclear stopping is the energy that the moving atom loses to one at rest, integrated over the impact area, and so is that area times half its loss in a head-on collision. It's for the elements' mean masses, and leaves out electronic stopping.", "values": [{"energy_eV": 100, "area_Å²": {"r²SCAN": 5.17, "LDA": 5.07, "PBE0": 5.15, "ωB97M-V": 5.18, "Hartree–Fock": 5.27, "MP2": 5.15, "CCSD(T)": 5.18, "ZBL": 4.81, "Kr–C": 4.58, "Molière": 5.11}, "formulas'_errors_in_%_of_r²SCAN's_area": {"ZBL": -6.9, "Kr–C": -11.4, "Molière": -1.1}, "nuclear_stopping": {"Kr on Kr": {"energy_in_the_laboratory_eV": 200, "eV_Å²": {"r²SCAN": 517.0, "ZBL": 481.0}}}}, {"energy_eV": 300, "area_Å²": {"r²SCAN": 2.96, "LDA": 2.93, "PBE0": 2.95, "ωB97M-V": 2.96, "Hartree–Fock": 2.99, "MP2": 2.96, "CCSD(T)": 2.96, "ZBL": 2.9, "Kr–C": 2.82, "Molière": 3.26}, "formulas'_errors_in_%_of_r²SCAN's_area": {"ZBL": -1.7, "Kr–C": -4.7, "Molière": 10.3}, "nuclear_stopping": {"Kr on Kr": {"energy_in_the_laboratory_eV": 600, "eV_Å²": {"r²SCAN": 887.0, "ZBL": 871.0}}}}, {"energy_eV": 1000, "area_Å²": {"r²SCAN": 1.51, "LDA": 1.5, "PBE0": 1.51, "ωB97M-V": 1.51, "Hartree–Fock": 1.51, "MP2": 1.51, "CCSD(T)": 1.51, "ZBL": 1.54, "Kr–C": 1.51, "Molière": 1.79}, "formulas'_errors_in_%_of_r²SCAN's_area": {"ZBL": 2.5, "Kr–C": 0.1, "Molière": 18.8}, "nuclear_stopping": {"Kr on Kr": {"energy_in_the_laboratory_eV": 2000, "eV_Å²": {"r²SCAN": 1510.0, "ZBL": 1540.0}}}}, {"energy_eV": 3000, "area_Å²": {"r²SCAN": 0.789, "LDA": 0.787, "PBE0": 0.789, "ωB97M-V": 0.789, "Hartree–Fock": 0.791, "ZBL": 0.792, "Kr–C": 0.778, "Molière": 0.906}, "formulas'_errors_in_%_of_r²SCAN's_area": {"ZBL": 0.4, "Kr–C": -1.4, "Molière": 14.9}, "nuclear_stopping": {"Kr on Kr": {"energy_in_the_laboratory_eV": 6000, "eV_Å²": {"r²SCAN": 2370.0, "ZBL": 2380.0}}}}]}, "electronic_states": {"about": "In r²SCAN. The screening is the energy as a share of the bare nuclei's repulsion. The spin is the excess of electrons with one spin over those with the other, or 2S. Where S² is well over S(S + 1), the determinant mixes several spin states, and its spin needn't be the true ground state's. Other methods' spins are given where their lowest configuration's differs. A dipole is positive if the second atom's end is. The next configuration's energy is over the lowest's, and is given only where one that was run lies within 1 eV. It has to differ in its numbers of σ, π, δ or φ electrons, or of doubly filled orbitals.", "values": [{"distance_Å": 0.3, "screening": 0.133, "electrons": "28 σ, 32 π, 12 δ", "spin": 0, "S²": 0.0, "highest_filled_level_eV": -5.41, "starts_tried": 5}, {"distance_Å": 0.35, "screening": 0.105, "electrons": "28 σ, 32 π, 12 δ", "spin": 0, "S²": 0.0, "highest_filled_level_eV": -4.89, "starts_tried": 10}, {"distance_Å": 0.4, "screening": 0.0836, "electrons": "28 σ, 32 π, 12 δ", "spin": 0, "S²": 0.68, "highest_filled_level_eV": -3.85, "next_configuration_eV": 0.92, "starts_tried": 11}, {"distance_Å": 0.45, "screening": 0.0674, "electrons": "28 σ, 32 π, 12 δ", "spin": 0, "S²": 0.0, "highest_filled_level_eV": -4.56, "starts_tried": 10}, {"distance_Å": 0.5, "screening": 0.0558, "electrons": "28 σ, 32 π, 12 δ", "spin": 0, "S²": 0.0, "highest_filled_level_eV": -5.25, "starts_tried": 8}, {"distance_Å": 0.6, "screening": 0.0369, "electrons": "30 σ, 32 π, 10 δ", "spin": 2, "S²": 2.0, "highest_filled_level_eV": -4.38, "next_configuration_eV": 0.82, "starts_tried": 19}, {"distance_Å": 0.7, "screening": 0.0248, "electrons": "30 σ, 32 π, 10 δ", "spin": 2, "S²": 2.0, "highest_filled_level_eV": -3.67, "next_configuration_eV": 0.74, "starts_tried": 20}, {"distance_Å": 0.8, "screening": 0.0176, "electrons": "30 σ, 32 π, 10 δ", "spin": 2, "S²": 2.0, "highest_filled_level_eV": -2.97, "next_configuration_eV": 0.67, "starts_tried": 17}, {"distance_Å": 0.9, "screening": 0.0131, "electrons": "30 σ, 32 π, 10 δ", "spin": 2, "S²": 2.0, "highest_filled_level_eV": -2.31, "next_configuration_eV": 0.59, "starts_tried": 16}, {"distance_Å": 1.0, "screening": 0.00993, "electrons": "30 σ, 32 π, 10 δ", "spin": 2, "S²": 2.0, "highest_filled_level_eV": -1.7, "next_configuration_eV": 0.15, "starts_tried": 17}, {"distance_Å": 1.1, "screening": 0.00758, "electrons": "31 σ, 32 π, 9 δ", "spin": 2, "S²": 2.0, "highest_filled_level_eV": -2.57, "next_configuration_eV": 0.64, "starts_tried": 16}, {"distance_Å": 1.2, "screening": 0.00581, "electrons": "31 σ, 32 π, 9 δ", "spin": 2, "S²": 2.0, "highest_filled_level_eV": -2.09, "spin_in_other_methods": {"LDA": 0, "PBE0": 0, "ωB97M-V": 0, "MP2": 0, "CCSD(T)": 0}, "next_configuration_eV": 0.32, "starts_tried": 17}, {"distance_Å": 1.3, "screening": 0.00452, "electrons": "32 σ, 32 π, 8 δ", "spin": 0, "S²": 0.0, "highest_filled_level_eV": -2.57, "next_configuration_eV": 0.26, "starts_tried": 15}, {"distance_Å": 1.4, "screening": 0.00358, "electrons": "32 σ, 32 π, 8 δ", "spin": 0, "S²": 0.0, "highest_filled_level_eV": -2.49, "next_configuration_eV": 0.04, "starts_tried": 13}, {"distance_Å": 1.5, "screening": 0.00287, "electrons": "32 σ, 32 π, 8 δ", "spin": 2, "S²": 2.0, "highest_filled_level_eV": -2.62, "starts_tried": 13}, {"distance_Å": 1.6, "screening": 0.00233, "electrons": "32 σ, 32 π, 8 δ", "spin": 0, "S²": 0.0, "highest_filled_level_eV": -2.06, "spin_in_other_methods": {"Hartree–Fock": 2}, "next_configuration_eV": 0.21, "starts_tried": 12}, {"distance_Å": 1.8, "screening": 0.00148, "electrons": "32 σ, 32 π, 8 δ", "spin": 0, "S²": 0.0, "highest_filled_level_eV": -3.05, "starts_tried": 6}, {"distance_Å": 2.0, "screening": 0.000914, "electrons": "32 σ, 32 π, 8 δ", "spin": 0, "S²": 0.0, "highest_filled_level_eV": -4.46, "starts_tried": 5}, {"distance_Å": 2.2, "screening": 0.000549, "electrons": "32 σ, 32 π, 8 δ", "spin": 0, "S²": 0.0, "highest_filled_level_eV": -5.78, "starts_tried": 5}, {"distance_Å": 2.4, "screening": 0.00032, "electrons": "32 σ, 32 π, 8 δ", "spin": 0, "S²": 0.0, "highest_filled_level_eV": -6.82, "starts_tried": 5}, {"distance_Å": 2.6, "screening": 0.00018, "electrons": "32 σ, 32 π, 8 δ", "spin": 0, "S²": 0.0, "highest_filled_level_eV": -7.61, "starts_tried": 5}, {"distance_Å": 2.8, "screening": 9.79e-05, "electrons": "32 σ, 32 π, 8 δ", "spin": 0, "S²": 0.0, "highest_filled_level_eV": -8.18, "starts_tried": 5}, {"distance_Å": 3.0, "screening": 5.06e-05, "electrons": "32 σ, 32 π, 8 δ", "spin": 0, "S²": 0.0, "highest_filled_level_eV": -8.6, "starts_tried": 5}, {"distance_Å": 3.25, "screening": 2e-05, "electrons": "32 σ, 32 π, 8 δ", "spin": 0, "S²": 0.0, "highest_filled_level_eV": -8.96, "starts_tried": 5}, {"distance_Å": 3.5, "screening": 6.28e-06, "electrons": "32 σ, 32 π, 8 δ", "spin": 0, "S²": 0.0, "highest_filled_level_eV": -9.2, "starts_tried": 5}, {"distance_Å": 3.75, "screening": 6.78e-07, "electrons": "32 σ, 32 π, 8 δ", "spin": 0, "S²": 0.0, "highest_filled_level_eV": -9.35, "starts_tried": 5}]}, "convergence_with_the_basis": [{"distance_Å": 0.45, "r²SCAN_eV": {"double_zeta": 2820.6, "triple_zeta": 2796.2, "quadruple_zeta": 2794.4}, "triple_over_quadruple_in_%": 0.1}, {"distance_Å": 0.9, "r²SCAN_eV": {"double_zeta": 272.8, "triple_zeta": 271.3, "quadruple_zeta": 270.5}, "triple_over_quadruple_in_%": 0.3}, {"distance_Å": 1.6, "r²SCAN_eV": {"double_zeta": 27.32, "triple_zeta": 27.2, "quadruple_zeta": 27.13}, "triple_over_quadruple_in_%": 0.2}, {"distance_Å": 2.4, "r²SCAN_eV": {"double_zeta": 2.492, "triple_zeta": 2.488, "quadruple_zeta": 2.479}, "triple_over_quadruple_in_%": 0.4}], "against_VASP": {"about": "How close VASP's PAW files can come. These are other runs than those above: r²SCAN without spin and with Fermi smearing of 0.3 eV, for the pair and its atoms, so that both codes treat spin and occupations alike. The values are free energies. VASP had its PBE-made files, a cubic box of 11 Å and the stated cutoff. Its error is against PySCF with all electrons, and includes those of its frozen cores, its overlapping spheres, its cutoff and its box, and that of PySCF's basis. The box's reached 3.5% in tests with Cs, at 3 eV. VASP's error is given as a percentage only where the all-electron repulsion is over 3 eV. A null is a run that didn't converge or finish, as VASP's may not where its spheres overlap far.", "values": [{"distance_Å": 1.0, "all_electrons_eV": 185.3, "VASP_eV": {"Kr at 400 eV": 180.3, "Kr_GW at 900 eV": 193.1}, "error_in_%": {"Kr at 400 eV": -2.7, "Kr_GW at 900 eV": 4.2}}, {"distance_Å": 1.1, "all_electrons_eV": 128.6, "VASP_eV": {"Kr at 400 eV": 126.0, "Kr_GW at 900 eV": 135.0}, "error_in_%": {"Kr at 400 eV": -2.0, "Kr_GW at 900 eV": 5.0}}, {"distance_Å": 1.2, "all_electrons_eV": 90.32, "VASP_eV": {"Kr at 400 eV": 89.07, "Kr_GW at 900 eV": 94.0}, "error_in_%": {"Kr at 400 eV": -1.4, "Kr_GW at 900 eV": 4.1}}, {"distance_Å": 1.3, "all_electrons_eV": 64.61, "VASP_eV": {"Kr at 400 eV": 64.33, "Kr_GW at 900 eV": 66.05}, "error_in_%": {"Kr at 400 eV": -0.4, "Kr_GW at 900 eV": 2.2}}, {"distance_Å": 1.4, "all_electrons_eV": 47.47, "VASP_eV": {"Kr at 400 eV": 47.77, "Kr_GW at 900 eV": 47.74}, "error_in_%": {"Kr at 400 eV": 0.6, "Kr_GW at 900 eV": 0.6}}, {"distance_Å": 1.5, "all_electrons_eV": 35.67, "VASP_eV": {"Kr at 400 eV": 36.24, "Kr_GW at 900 eV": 35.54}, "error_in_%": {"Kr at 400 eV": 1.6, "Kr_GW at 900 eV": -0.4}}, {"distance_Å": 1.6, "all_electrons_eV": 26.98, "VASP_eV": {"Kr at 400 eV": 27.57, "Kr_GW at 900 eV": 26.83}, "error_in_%": {"Kr at 400 eV": 2.2, "Kr_GW at 900 eV": -0.5}}, {"distance_Å": 1.8, "all_electrons_eV": 15.3, "VASP_eV": {"Kr at 400 eV": 15.67, "Kr_GW at 900 eV": 15.3}, "error_in_%": {"Kr at 400 eV": 2.4, "Kr_GW at 900 eV": 0.0}}, {"distance_Å": 2.0, "all_electrons_eV": 8.53, "VASP_eV": {"Kr at 400 eV": 8.696, "Kr_GW at 900 eV": 8.545}, "error_in_%": {"Kr at 400 eV": 2.0, "Kr_GW at 900 eV": 0.2}}, {"distance_Å": 2.2, "all_electrons_eV": 4.66, "VASP_eV": {"Kr at 400 eV": 4.729, "Kr_GW at 900 eV": 4.662}, "error_in_%": {"Kr at 400 eV": 1.5, "Kr_GW at 900 eV": 0.0}}]}, "run_times": ["a free atom's levels in PySCF, in r²SCAN and then Hartree–Fock, to choose its frozen core (1 atoms): 3 s on 16 vCPUs (Intel Xeon).", "all-electron runs of a free atom in PySCF: a search of its configurations in r²SCAN, and then LDA, PBE0, ωB97M-V, Hartree–Fock, MP2 and CCSD(T) (1 atoms): 10 s on 16 vCPUs (AMD EPYC).", "all-electron runs of the pair at each distance in PySCF: a search of its configurations in r²SCAN, and then LDA, PBE0, ωB97M-V, Hartree–Fock, MP2 and CCSD(T) (2 atoms): 2,581 s on 32 vCPUs (Intel Xeon).", "a search of the pair's configurations, in all-electron Hartree–Fock in PySCF (2 atoms): 621 s on 16 vCPUs (Intel Xeon).", "all-electron r²SCAN single points without spin in PySCF, of the pair and its atoms (2 atoms): 108 s on 16 vCPUs (AMD EPYC)."]}